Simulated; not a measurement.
{"material": "Hf₅Ga₃ on O-terminated diamond(111)", "family": "contacts to diamond", "design": {"semiconductor": "diamond", "face": "(111)", "contact": "Hf5Ga3", "termination": "O"}, "name": "Hf₅Ga₃ on O-terminated diamond(111)", "semiconductor": "diamond", "semiconductor_face": "(111)", "contact": "Hf5Ga3", "contact_structure": "relaxed from COD 1523286", "contact_space_group": "P6_3/mcm", "spin": "none, so any magnetic order is left out", "terminating_element": "O", "segregated_element": null, "method": "Periodic cells of alternating semiconductor and contact, each with two interfaces and its own orientation of the contact, which takes the strain. The learned potential PET-MAD chose each cell's endings and arrangement. Our DFT code then relaxed all but the semiconductor's middle in r²SCAN (PAW, 480 eV). A barrier joins r²SCAN's Fermi level to the bulk's HSE06 band edges through the electrostatic potential in that middle, with spin–orbit coupling in the valence edge. It and the interface energy are means of the cell's two interfaces. The interface energy is against the bulk semiconductor and the strained contact, whose strain energy is the learned potential's, at the chemical potentials given, which are in the middle of any range that is left free, and against the pure element for any added atoms. That with no reservoir has each cell at the potentials that favour it least, of those that the two crystals allow. A relaxation has settled once its forces are under 0.12 eV/Å and the next step promises under 0.03 eV, or once they are under 0.35 eV/Å and two steps have gained under 0.03 eV.", "check_against_measurements": {"summary": "This method failed its comparison with measurements on such contacts. Against published hole barriers of 38 contacts on bare or terminated diamond, it was 0.62 eV off (root mean square), and 0.31 eV too high on average. The difference between two contacts or terminations was 0.66 eV off, which ties with the 0.67 eV of predicting none. Compounds and interface energies are unchecked. That comparison came before terminated faces were made to keep their order, and a rerun of most of those cases was no better. The calculated gap is 5.30 eV, against a measured 5.47 (as quoted by Baumann and Nemanich, Journal of Applied Physics 83, 2072, 1998). So these values are this method's, and aren't known to be a real contact's.", "properties": {}}, "notes": ["with one cell, the barrier is that of the arrangement found, and another search could give a different one", "the interface energy includes the added atoms' binding, against their own gas or crystal, so it can be negative", "every interface is clean and at 0 K; the search lets the outer 3 to 4 Å of each crystal mix, which for a reactive metal can take up most or all of the contact, as that may be only 11 Å thick", "the search is short and can miss the lowest arrangement, and the barriers have no image lowering or band bending", "the k-mesh is shifted to leave out the zone's centre, so states at a band's very edge aren't sampled; a negative barrier means that the Fermi level lies in the band, and its size is rough", "VASP supplied the band edges' small steps from the k-mesh to the true extrema, and the spin–orbit shift", "each face has one terminating atom for each of its outer atoms, and the search favoured arrangements that keep that layer on it under the contact"], "electron_barrier_eV": 3.4, "hole_barrier_eV": 1.89, "hse06_band_gap_eV": 5.3, "interface_energy_J_per_m2": -5.8, "interface_energy_with_no_reservoir_J_per_m2": -5.67, "values_are": "means over the cells", "cells_without_a_result": 0, "barrier_standard_error_eV": 0.52, "barrier_standard_error_is": "from the 0.52 eV by which such a contact's cells usually scatter", "chemical_potentials_against_the_elements_eV": {"C": 0.0, "Hf": -0.41, "Ga": -0.68}, "cells": [{"contact_face": "(0001)", "contact_strains_percent": [-5.1, -5.1], "area_angstrom2": 49.4, "formula": "C162Ga12Hf22O18", "electron_barrier_eV": 3.4, "hole_barrier_eV": 1.89, "interface_energy_J_per_m2": -5.8, "rough_electron_barriers_at_the_semiconductors_upper_and_lower_faces_from_the_field_in_its_middle_eV": [3.49, 3.32], "k_mesh": [4, 4, 1], "largest_force_eV_per_angstrom": 0.291, "relaxation_settled": true, "thickest_mixed_layer_angstrom": 0.0, "contact_atoms": 34, "contact_atoms_over_3.6_angstrom_from_the_semiconductors": 25, "structure_from_the_learned_potential": {"lattice_angstrom": [[7.553, 0.0, 0.0], [-3.777, 6.541, 0.0], [-0.242, -2.737, 34.527]], "species": ["Hf", "Hf", "Hf", "Ga", "Ga", "Ga", "Hf", "Hf", "Hf", "Hf", "O", "O", "O", "O", "O", "O", "O", "O", "O", "C", "C", "C", "C", "C", "C", "C", "C", "C", "C", "C", "C", "C", "C", "C", "C", "C", "C", "C", "C", "C", "C", "C", "C", "C", "C", "C", "C", "C", "C", "C", "C", "C", "C", "C", "C", "C", "C", "C", "C", "C", "C", "C", "C", "C", "C", "C", "C", "C", "C", "C", "C", "C", "C", "C", "C", "C", "C", "C", "C", "C", "C", "C", "C", "C", "C", "C", "C", "C", "C", "C", "C", "C", "C", "C", "C", "C", "C", "C", "C", "C", "C", "C", "C", "C", "C", "C", "C", "C", "C", "C", "C", "C", "C", "C", "C", "C", "C", "C", "C", "C", "C", "C", "C", "C", "C", "C", "C", "C", "C", "C", "C", "C", "C", "C", "C", "C", "C", "C", "C", "C", "C", "C", "C", "C", "C", "C", "C", "C", "C", "C", "C", "C", "C", "C", "C", "C", "C", "C", "C", "C", "C", "C", "C", "C", "C", "C", "C", "C", "C", "C", "C", "C", "C", "C", "C", "C", "C", "C", "C", "C", "C", "O", "O", "O", "O", "O", "O", "O", "O", "O", "Hf", "Hf", "Hf", "Hf", "Hf", "Ga", "Ga", "Ga", "Hf", "Hf", "Ga", "Ga", "Ga", "Hf", "Hf", "Hf", "Hf", "Hf", "Ga", "Ga", "Ga", "Hf", "Hf", "Hf"], "cartesian_positions_angstrom": [[-1.088, 6.158, -14.31], [2.68, 4.424, -14.093], [6.474, 2.053, -13.652], [1.664, 1.868, -13.115], [1.206, 6.433, -12.941], [5.231, 4.326, -12.928], [4.028, 2.478, -11.281], [0.95, 3.744, -11.193], [3.369, 6.39, -11.17], [-1.122, 6.3, -11.178], [2.486, 2.958, -9.967], [3.79, 0.811, -9.912], [1.238, 0.675, -9.976], [1.279, 5.166, -9.898], [3.776, 5.049, -9.863], [-1.242, 5.018, -9.814], [6.255, 0.792, -9.818], [5.079, 2.95, -9.802], [-0.031, 2.874, -9.84], [3.776, 0.76, -8.485], [2.504, 2.92, -8.519], [1.246, 0.707, -8.523], [1.258, 5.106, -8.485], [3.769, 5.08, -8.474], [-1.25, 5.067, -8.44], [6.282, 0.744, -8.446], [5.044, 2.919, -8.439], [-0.006, 2.896, -8.462], [2.498, 1.466, -8.004], [0.004, 5.828, -7.964], [1.255, 3.64, -7.978], [-2.525, 5.805, -7.972], [2.511, 5.82, -7.955], [3.766, 3.636, -7.969], [5.034, 1.464, -7.932], [0.0, 1.451, -7.957], [-1.254, 3.628, -7.923], [2.504, 1.459, -6.436], [0.0, 5.822, -6.419], [1.262, 3.638, -6.425], [-2.517, 5.82, -6.425], [2.512, 5.817, -6.414], [0.004, 1.446, -6.418], [3.764, 3.629, -6.424], [5.032, 1.459, -6.406], [-1.255, 3.633, -6.407], [2.518, 0.008, -5.911], [1.252, 2.183, -5.91], [3.769, 2.176, -5.904], [-2.521, 4.361, -5.91], [-0.001, -0.001, -5.904], [5.028, 0.005, -5.9], [0.002, 4.364, -5.904], [2.515, 4.363, -5.903], [6.298, 2.182, -5.898], [2.522, 0.004, -4.37], [5.036, 4.359, -4.37], [1.259, 2.18, -4.366], [-3.778, 6.541, -4.366], [3.769, 2.182, -4.364], [5.034, -0.002, -4.365], [2.52, 4.361, -4.365], [0.001, 4.365, -4.366], [6.303, 2.181, -4.362], [5.035, 2.902, -3.856], [3.78, 5.087, -3.852], [6.29, 0.728, -3.851], [0.006, 2.913, -3.854], [-1.259, 5.091, -3.856], [1.261, 0.726, -3.855], [2.515, 2.908, -3.854], [1.26, 5.086, -3.854], [3.779, 0.73, -3.851], [5.036, 2.907, -2.313], [3.777, 5.088, -2.313], [6.294, 0.727, -2.313], [0.0, 2.907, -2.313], [-1.259, 5.088, -2.313], [1.259, 0.727, -2.313], [2.518, 2.907, -2.313], [1.259, 5.088, -2.313], [3.777, 0.727, -2.313], [-1.259, 3.634, -1.799], [-2.518, 5.814, -1.799], [0.0, 1.454, -1.799], [1.259, 3.634, -1.799], [0.0, 5.814, -1.799], [2.518, 1.454, -1.799], [3.777, 3.634, -1.799], [2.518, 5.814, -1.799], [5.036, 1.454, -1.799], [-1.259, 3.634, -0.257], [-2.518, 5.814, -0.257], [0.0, 1.454, -0.257], [1.259, 3.634, -0.257], [0.0, 5.814, -0.257], [2.518, 1.454, -0.257], [3.777, 3.634, -0.257], [2.518, 5.814, -0.257], [5.036, 1.454, -0.257], [0.0, 4.361, 0.257], [-1.259, 6.541, 0.257], [1.259, 2.18, 0.257], [2.518, 4.361, 0.257], [1.259, 6.541, 0.257], [3.777, 2.18, 0.257], [5.036, 4.361, 0.257], [0.0, 0.0, 0.257], [-1.259, 2.18, 0.257], [0.0, 4.361, 1.799], [-1.259, 6.541, 1.799], [1.259, 2.18, 1.799], [2.518, 4.361, 1.799], [1.259, 6.541, 1.799], [3.777, 2.18, 1.799], [5.036, 4.361, 1.799], [0.0, 0.0, 1.799], [-1.259, 2.18, 1.799], [1.259, 5.088, 2.313], [3.777, 0.727, 2.313], [2.518, 2.907, 2.313], [3.777, 5.088, 2.313], [6.294, 0.727, 2.313], [5.036, 2.907, 2.313], [-1.259, 5.088, 2.313], [1.259, 0.727, 2.313], [0.0, 2.907, 2.313], [1.258, 5.088, 3.854], [3.781, 0.727, 3.857], [2.52, 2.902, 3.854], [3.781, 5.086, 3.852], [6.294, 0.724, 3.856], [5.036, 2.906, 3.849], [-1.259, 5.082, 3.854], [1.259, 0.723, 3.853], [-0.0, 2.904, 3.856], [0.003, 1.449, 4.367], [1.261, 3.632, 4.365], [2.517, 1.449, 4.365], [-2.515, 5.811, 4.366], [-0.001, 5.813, 4.367], [-1.261, 3.63, 4.37], [2.52, 5.809, 4.361], [3.779, 3.633, 4.364], [5.039, 1.457, 4.368], [2.518, 1.451, 5.904], [1.254, 3.629, 5.903], [0.002, 5.813, 5.908], [2.52, 5.809, 5.897], [-2.518, 5.808, 5.906], [0.002, 1.452, 5.905], [3.773, 3.632, 5.902], [-1.253, 3.625, 5.91], [5.038, 1.453, 5.908], [5.044, 0.001, 6.425], [2.51, 4.357, 6.419], [1.262, 2.175, 6.419], [2.521, 0.001, 6.421], [5.036, 4.349, 6.423], [-3.778, 6.538, 6.421], [-1.256, 2.171, 6.426], [-0.0, 4.362, 6.426], [3.777, 2.178, 6.42], [5.042, 0.0, 7.968], [2.515, 4.363, 7.957], [1.256, 2.174, 7.96], [2.52, -0.006, 7.959], [3.774, 6.525, 7.959], [-0.004, 4.368, 7.966], [5.03, 4.35, 7.965], [-1.249, 2.171, 7.97], [3.776, 2.175, 7.966], [-1.279, 5.097, 8.474], [1.251, 0.705, 8.471], [0.017, 2.909, 8.474], [2.51, 2.917, 8.472], [3.79, 0.721, 8.481], [1.253, 5.098, 8.489], [6.317, 0.717, 8.497], [5.035, 2.885, 8.477], [3.769, 5.069, 8.491], [-1.315, 5.143, 9.868], [0.065, 2.9, 9.866], [1.232, 5.149, 9.871], [6.374, 0.706, 9.883], [1.228, 0.681, 9.877], [2.489, 2.958, 9.879], [3.73, 5.033, 9.871], [3.842, 0.719, 9.89], [5.023, 2.856, 9.881], [-1.226, 3.651, 11.077], [2.52, 1.458, 11.141], [1.772, 4.277, 11.497], [-3.272, 5.93, 11.48], [5.343, 0.776, 11.521], [3.991, 3.435, 12.832], [-0.325, 5.805, 12.904], [0.17, 1.714, 12.842], [2.57, 1.601, 14.12], [-1.233, 3.517, 14.142], [4.805, 1.934, 15.826], [1.034, 3.167, 15.818], [-1.916, 5.834, 15.455], [-0.308, 0.842, 15.724], [3.467, 4.269, 15.738], [0.811, 5.823, 15.6], [-1.246, 3.85, 17.204], [2.538, 1.264, 17.218], [-0.581, 5.853, 19.158], [3.978, 3.166, 18.572], [0.254, 1.914, 18.543], [5.351, 0.816, 18.452], [-3.285, 5.808, 18.528], [1.556, 4.305, 18.461]]}, "structure_relaxed_in_r2scan": {"lattice_angstrom": [[7.553, 0.0, 0.0], [-3.777, 6.541, 0.0], [-0.414, -2.737, 34.66]], "species": ["Hf", "Hf", "Hf", "Ga", "Ga", "Ga", "Hf", "Hf", "Hf", "Hf", "O", "O", "O", "O", "O", "O", "O", "O", "O", "C", "C", "C", "C", "C", "C", "C", "C", "C", "C", "C", "C", "C", "C", "C", "C", "C", "C", "C", "C", "C", "C", "C", "C", "C", "C", "C", "C", "C", "C", "C", "C", "C", "C", "C", "C", "C", "C", "C", "C", "C", "C", "C", "C", "C", "C", "C", "C", "C", "C", "C", "C", "C", "C", "C", "C", "C", "C", "C", "C", "C", "C", "C", "C", "C", "C", "C", "C", "C", "C", "C", "C", "C", "C", "C", "C", "C", "C", "C", "C", "C", "C", "C", "C", "C", "C", "C", "C", "C", "C", "C", "C", "C", "C", "C", "C", "C", "C", "C", "C", "C", "C", "C", "C", "C", "C", "C", "C", "C", "C", "C", "C", "C", "C", "C", "C", "C", "C", "C", "C", "C", "C", "C", "C", "C", "C", "C", "C", "C", "C", "C", "C", "C", "C", "C", "C", "C", "C", "C", "C", "C", "C", "C", "C", "C", "C", "C", "C", "C", "C", "C", "C", "C", "C", "C", "C", "C", "C", "C", "C", "C", "C", "O", "O", "O", "O", "O", "O", "O", "O", "O", "Hf", "Hf", "Hf", "Hf", "Hf", "Ga", "Ga", "Ga", "Hf", "Hf", "Ga", "Ga", "Ga", "Hf", "Hf", "Hf", "Hf", "Hf", "Ga", "Ga", "Ga", "Hf", "Hf", "Hf"], "cartesian_positions_angstrom": [[-0.984, 6.012, -14.399], [2.675, 4.459, -14.188], [6.414, 2.166, -13.603], [1.682, 1.785, -13.1], [1.264, 6.473, -12.941], [5.124, 4.392, -12.906], [4.056, 2.492, -11.259], [1.017, 3.667, -11.201], [3.429, 6.435, -11.186], [-1.042, 6.256, -11.19], [2.5, 2.939, -9.946], [3.802, 0.804, -9.916], [1.26, 0.66, -9.973], [1.248, 5.148, -9.922], [3.764, 5.046, -9.878], [-1.243, 5.007, -9.814], [6.249, 0.767, -9.828], [5.098, 2.948, -9.794], [-0.022, 2.865, -9.843], [3.784, 0.75, -8.492], [2.516, 2.92, -8.51], [1.258, 0.698, -8.528], [1.258, 5.102, -8.511], [3.774, 5.08, -8.492], [-1.254, 5.064, -8.446], [6.283, 0.734, -8.463], [5.051, 2.922, -8.437], [-0.005, 2.897, -8.472], [2.513, 1.456, -8.014], [0.003, 5.822, -7.978], [1.259, 3.64, -7.986], [-2.519, 5.804, -7.969], [2.516, 5.814, -7.968], [3.773, 3.636, -7.962], [5.034, 1.462, -7.944], [0.004, 1.444, -7.978], [-1.25, 3.628, -7.914], [2.51, 1.454, -6.446], [0.002, 5.82, -6.428], [1.26, 3.635, -6.433], [-2.518, 5.816, -6.425], [2.516, 5.812, -6.424], [0.008, 1.448, -6.433], [3.771, 3.636, -6.42], [5.03, 1.455, -6.413], [-1.254, 3.632, -6.398], [2.517, 0.004, -5.916], [1.26, 2.179, -5.918], [3.768, 2.18, -5.914], [-2.52, 4.363, -5.902], [0.001, 0.001, -5.913], [5.034, 0.001, -5.909], [0.005, 4.364, -5.907], [2.514, 4.36, -5.909], [6.299, 2.175, -5.904], [2.519, 0.001, -4.369], [5.031, 4.361, -4.362], [1.258, 2.181, -4.371], [-3.778, 6.544, -4.371], [3.773, 2.182, -4.37], [5.034, -0.0, -4.369], [2.518, 4.359, -4.368], [0.005, 4.365, -4.366], [6.297, 2.175, -4.367], [5.037, 2.905, -3.855], [3.773, 5.092, -3.854], [6.292, 0.724, -3.852], [-0.0, 2.909, -3.855], [-1.258, 5.087, -3.856], [1.259, 0.728, -3.856], [2.516, 2.906, -3.854], [1.262, 5.09, -3.852], [3.776, 0.729, -3.854], [5.036, 2.907, -2.313], [3.777, 5.088, -2.313], [6.294, 0.727, -2.313], [0.0, 2.907, -2.313], [-1.259, 5.088, -2.313], [1.259, 0.727, -2.313], [2.518, 2.907, -2.313], [1.259, 5.088, -2.313], [3.777, 0.727, -2.313], [-1.259, 3.634, -1.799], [-2.518, 5.814, -1.799], [0.0, 1.454, -1.799], [1.259, 3.634, -1.799], [0.0, 5.814, -1.799], [2.518, 1.454, -1.799], [3.777, 3.634, -1.799], [2.518, 5.814, -1.799], [5.036, 1.454, -1.799], [-1.259, 3.634, -0.257], [-2.518, 5.814, -0.257], [0.0, 1.454, -0.257], [1.259, 3.634, -0.257], [0.0, 5.814, -0.257], [2.518, 1.454, -0.257], [3.777, 3.634, -0.257], [2.518, 5.814, -0.257], [5.036, 1.454, -0.257], [0.0, 4.361, 0.257], [-1.259, 6.541, 0.257], [1.259, 2.18, 0.257], [2.518, 4.361, 0.257], [1.259, 6.541, 0.257], [3.777, 2.18, 0.257], [5.036, 4.361, 0.257], [0.0, 0.0, 0.257], [-1.259, 2.18, 0.257], [0.0, 4.361, 1.799], [-1.259, 6.541, 1.799], [1.259, 2.18, 1.799], [2.518, 4.361, 1.799], [1.259, 6.541, 1.799], [3.777, 2.18, 1.799], [5.036, 4.361, 1.799], [0.0, 0.0, 1.799], [-1.259, 2.18, 1.799], [1.259, 5.088, 2.313], [3.777, 0.727, 2.313], [2.518, 2.907, 2.313], [3.777, 5.088, 2.313], [6.294, 0.727, 2.313], [5.036, 2.907, 2.313], [-1.259, 5.088, 2.313], [1.259, 0.727, 2.313], [0.0, 2.907, 2.313], [1.261, 5.088, 3.854], [3.776, 0.727, 3.855], [2.515, 2.91, 3.855], [3.776, 5.086, 3.855], [6.292, 0.728, 3.855], [5.035, 2.909, 3.855], [-1.261, 5.089, 3.855], [1.26, 0.728, 3.854], [-0.001, 2.906, 3.854], [-0.0, 1.452, 4.368], [1.255, 3.635, 4.369], [2.518, 1.457, 4.367], [-2.52, 5.815, 4.368], [0.001, 5.814, 4.367], [-1.258, 3.635, 4.368], [2.518, 5.816, 4.368], [3.775, 3.633, 4.371], [5.034, 1.456, 4.37], [2.519, 1.457, 5.907], [1.26, 3.631, 5.911], [-0.005, 5.816, 5.91], [2.519, 5.819, 5.91], [-2.513, 5.81, 5.91], [-0.005, 1.452, 5.91], [3.769, 3.633, 5.913], [-1.258, 3.638, 5.911], [5.039, 1.451, 5.914], [5.034, -0.002, 6.426], [2.51, 4.367, 6.427], [1.258, 2.175, 6.423], [2.518, 0.008, 6.426], [5.031, 4.354, 6.423], [-3.771, 6.538, 6.422], [-1.258, 2.185, 6.428], [0.003, 4.364, 6.424], [3.776, 2.179, 6.424], [5.043, 0.004, 7.971], [2.509, 4.366, 7.969], [1.258, 2.18, 7.968], [2.522, -0.001, 7.97], [3.777, 6.534, 7.96], [0.001, 4.368, 7.967], [5.03, 4.354, 7.961], [-1.25, 2.176, 7.971], [3.775, 2.183, 7.971], [-1.27, 5.089, 8.475], [1.253, 0.712, 8.473], [0.012, 2.914, 8.48], [2.508, 2.923, 8.486], [3.795, 0.729, 8.483], [1.253, 5.105, 8.507], [6.31, 0.722, 8.498], [5.036, 2.893, 8.479], [3.767, 5.077, 8.479], [-1.292, 5.132, 9.856], [0.053, 2.904, 9.865], [1.225, 5.157, 9.895], [6.378, 0.726, 9.878], [1.237, 0.68, 9.875], [2.489, 2.959, 9.894], [3.738, 5.018, 9.848], [3.827, 0.727, 9.89], [5.012, 2.861, 9.867], [-1.255, 3.636, 11.075], [2.5, 1.458, 11.142], [1.742, 4.276, 11.567], [-3.346, 5.913, 11.485], [5.321, 0.65, 11.514], [3.988, 3.483, 12.864], [-0.434, 5.802, 12.902], [0.153, 1.666, 12.842], [2.522, 1.776, 14.208], [-1.228, 3.364, 14.219], [4.783, 1.928, 15.985], [1.024, 3.182, 16.051], [-1.894, 5.827, 15.069], [-0.268, 0.817, 15.827], [3.49, 4.303, 15.897], [0.889, 5.828, 15.41], [-1.311, 4.078, 17.248], [2.48, 1.009, 17.263], [-0.656, 5.835, 19.459], [3.886, 3.111, 18.511], [0.17, 1.943, 18.454], [5.268, 0.779, 18.508], [-3.381, 5.811, 18.824], [1.464, 4.305, 18.615]]}}], "notes_on_the_results": {"notes": ["the search could add or remove atoms at the chemical potentials given, as if from a reservoir, and the interface energy includes what that gained; had the two crystals been their only source, with pure elements left over, the same cells would give −5.67 J/m², or less if those elements reacted in turn"]}, "run_times": ["structure search with the learned potential PET-MAD (214 atoms): 1,729 s on 16 vCPUs (AMD EPYC).", "r²SCAN relaxation in our DFT code (214 atoms): 530 s on 16 vCPUs (AMD EPYC).", "r²SCAN single point in our DFT code (214 atoms): 689 s on 16 vCPUs (AMD EPYC)."]}